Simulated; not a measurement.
{"formula": "Sc2Zn2Al", "space_group": "P4/mbm", "property": "plasma frequency and Fermi velocity", "method": {"name": "r²SCAN", "program": "The DFT code and BoltzTraP2 26.3.1", "known_error": "In our tests on 28 metals, its plasma frequencies missed the measured ones by 13% in the median and were mostly too high, most of all in the magnets Fe and FeSn, at 1.7 and 2.6 times the measured."}, "notes": ["BoltzTraP2 interpolated the bands from 1815 irreducible k-points. The sums over the Fermi surface are at 300 K, without spin–orbit coupling. The plasma frequency is Drude's, unscreened. All electrons are taken to have one mean free path λ, which isn't calculated. Correlations that make electrons heavier are left out."], "values": {"plasma_frequency_eV": 4.11, "rms_fermi_velocity_1e5_m_per_s": 4.33, "resistivity_times_mean_free_path_1e-16_ohm_m2": 13.1, "lowest_plasma_frequency_eV": 3.55, "highest_plasma_frequency_eV": 5.05, "resistivity_times_mean_free_path_along_best_axis_1e-16_ohm_m2": 8.31, "resistivity_times_mean_free_path_along_worst_axis_1e-16_ohm_m2": 18.4}, "structure": {"cell": {"a": 6.735, "c": 4.054}, "sites": [["Sc", "4g", 0.1702, 0.6702, 0], ["Zn", "4h", 0.3704, 0.8704, 0.5], ["Al", "2b", 0, 0, 0.5]], "relaxed_in": "r²SCAN", "starting_structure": "a calculated one from the Alexandria database"}, "ground_state": {"method": "r²SCAN", "program": "dft", "energy_above_hull_meV_per_atom": 35, "magnetic_order": "none"}, "notes_on_the_results": {"notes": ["The plasma frequency is 3.55 eV in the ab plane and 5.05 along c, with a root mean square of 4.11. On their own k-mesh, these sums have 0.63 states per eV and atom at the Fermi level.", "The resistivity times λ is 18.4 × 10⁻¹⁶ Ω m² in the ab plane and 8.31 along c, with a harmonic mean of 13.1."]}, "run_times": {"this_property": ["r²SCAN single point with band energies (10 atoms, 224 k-points, bands at 54 k-points): 12 s on 4 vCPUs (AMD EPYC).", "r²SCAN single point with band energies, 8 runs (10 atoms, 224 k-points): from 6 s (bands at 120 k-points) to 34 s (bands at 1,815 k-points) on 16 vCPUs (AMD EPYC), summing to 1.9 min.", "BoltzTraP2, band interpolation and Boltzmann transport, 5 runs (10 atoms): from 3 s (8 bands, 54 irreducible k-points) to 22 s (9 bands, 1,815 irreducible k-points) on 4 vCPUs (Intel Xeon), summing to 41 s.", "Together these used 34 vCPU-minutes."]}}